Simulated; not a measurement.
{"formula": "YPt2B", "space_group": "P6_222", "property": "surface energy and work function", "of": {"face": "(0 0 0 1)", "terminations": ["YPt2, with B at 1.33 Å beneath it as cut", "B, with YPt2 at 1.33 Å beneath it as cut"]}, "method": {"name": "r²SCAN on a slab", "program": "dft", "known_error": "In our r²SCAN tests, work functions were 0.2 eV too low on average and up to 0.7 (37 faces of 16 crystals), and five elements' mean surface energies within 21% of measurement; compounds' are untested."}, "notes": ["The surface stress is rough: in our test on one face of a metal, it went from 0.8 to 1.9 N/m with the mesh and the thickness.", "The cut breaks 16.3 Y–Pt (3.10 Å), 8.2 Pt–B (2.08 Å), 8.2 Pt–Pt (3.00 Å) and 8.2 Y–B (2.97 Å) bonds per nm², for the two new faces together.", "The slab's two sides differ, so its energy and stress are their means, and any pair of numbers is in the order of the terminations.", "The slab is bare and stoichiometric. A learned potential (PET-OMat) chose its cut and starting positions, from which r²SCAN relaxed it, with its middle held. A reconstruction may have been missed, and no other thickness was tried.", "The values leave out spin–orbit coupling."], "values": {"mean_surface_energy_J_per_m2": 1.86, "work_function_eV": [3.88, 4.53], "mean_tensile_surface_stress_averaged_over_directions_N_per_m": 0.7, "outer_atoms_move_out_from_slab_middle_A": [{"Y": -0.04, "Pt": -0.1}, {"B": -0.39}]}, "structure": {"cell": {"a": 5.322, "c": 7.963}, "sites": [["Y", "3c", 0.5, 0, 0], ["Pt", "6i", 0.1525, 0.305, 0], ["B", "3d", 0.5, 0, 0.5]], "relaxed_in": "r²SCAN", "starting_structure": "a calculated one from the Materials Project", "slab": {"atoms": 24, "thickness_A": 15.9, "surface_cell": {"a": 5.32, "b": 5.32, "gamma": 120.0}}}, "ground_state": {"method": "r²SCAN", "program": "dft", "energy_above_hull_meV_per_atom": 0, "magnetic_order": "none"}, "notes_on_the_results": {"notes": ["Another cut of this face gives 1.83 J/m², as the mean of its two sides."]}, "run_times": {"this_property": ["The learned potential PET-OMat, first guess at the structure, which DFT may not use (12 atoms): 8 s on 4 vCPUs (AMD EPYC).", "The learned potential PET-OMat, screening and relaxations of candidate slabs, 4 runs (at most 112 atoms): from 44 s (1 face) to 2.4 min (13 faces) on 16 vCPUs, summing to 5.8 min.", "r²SCAN relaxation in a fixed cell, 5 runs (cell with vacuum): from 66 s (36 atoms, 28 k-points, 5 steps) to 2.7 min (72 atoms, 16 k-points, 7 steps) on 16 vCPUs, summing to 9.7 min.", "r²SCAN single point, 7 runs: from 21 s (12 atoms, 1,089 k-points) to 7.9 min (72 atoms, 42 k-points, cell with vacuum) on 16 vCPUs, summing to 20 min.", "r²SCAN single point (12 atoms, 1,122 k-points): 5.2 min on 4 vCPUs (Intel Xeon Platinum 8488C).", "r²SCAN relaxation in a fixed cell, 2 runs (cell with vacuum, 5 steps): 82 s (48 atoms, 28 k-points) and 3.5 min (72 atoms, 14 k-points) on 16 vCPUs (AMD EPYC).", "r²SCAN single point, 2 runs: 7 s (72 atoms, 33 k-points, cell with vacuum) and 8 s (24 atoms, 561 k-points) on one H100 GPU.", "r²SCAN single point, 3 runs: from 3.6 min (48 atoms, 66 k-points, cell with vacuum) to 6.2 min (24 atoms, 594 k-points) on 4 vCPUs, summing to 14 min.", "r²SCAN single point (12 atoms, 1,155 k-points): 71 s on 16 vCPUs (Intel Xeon).", "Together these used 12 vCPU-hours and 15 s of an H100.", "These runs were for 7 cuts of its faces together."]}}